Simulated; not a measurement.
{"formula": "Ca3Pt2As3", "space_group": "Cmcm", "property": "orbital make-up of the electronic states", "method": {"name": "r²SCAN, with Löwdin's projections of the states", "program": "our DFT code", "known_error": "In our tests on 61 crystals, our DFT code and VASP agreed within 0.05 eV on a centre and 1 point on a share nine times in ten, but another choice of orbitals often changes a share by 10 to 60% of itself, and typically moves a centre by 0.1 eV, or by 0.3 for an early metal's d and 0.7 for a metal's p."}, "notes": ["Our DFT code projects the states on free atoms' orbitals, made orthogonal by Löwdin's method, and our own script averages over energy, so counts and shares are approximate.", "A shell's centre is the mean energy of the middle 80% of its filled states, over all its element's atoms, and its marks are the means around their 10% and 90% points. Its count includes its share of the bonds, so a formally empty shell has one too.", "Energies are from the Fermi level, and states are counted down to −12 eV, or −17 for As 4s and As 4p. A shell may have gaps between its marks, so its centre is a mean and needn't be a level. Weight in a distant band can pull a mark far out, and the centre too.", "Densities of states are of both spins, and are converged to about 5%, except beside narrow peaks and in dips. Those at the Fermi level are averaged over about 0.1 eV, so beside a steep edge they take in its tail.", "The rest of the states lies in shells that aren't named, such as most elements' outer s, or in no orbital, as between the atoms. Most metals' empty p shells aren't projected on, so their neighbours' counts and shares take in part of that weight.", "The empty d shell of Ca is projected on for the shares, and not for the counts.", "The d shell of Ca is wide enough to take in part of the neighbours' states, so its weight at the Fermi level can be too high.", "These states are calculated without spin–orbit coupling, which would split Pt 5d."], "values": {"filled_shells": {"Pt 5d": {"electrons_per_atom": 9.2, "centre_eV": -3.3, "lower_mark_eV": -5.0, "upper_mark_eV": -1.5}, "As 4s": {"electrons_per_atom": 1.7, "centre_eV": -11.29, "lower_mark_eV": -13.0, "upper_mark_eV": -6.2}, "As 4p": {"electrons_per_atom": 4.2, "centre_eV": -3.27, "lower_mark_eV": -5.8, "upper_mark_eV": -0.7}}, "states_at_the_fermi_level_per_eV_per_atom": 0.24, "mean_states_per_eV_per_atom_in_ranges_from_the_fermi_level": {"−1.5 to 0 eV": 0.51, "−0.3 to 0 eV": 0.39, "0 to 0.3 eV": 0.18, "0 to 1.5 eV": 0.23}, "shares_at_the_fermi_level_percent": {"As 4p": 48, "Pt 5d": 25, "Ca 3d": 20, "As 4s": 1, "the rest": 7}, "states_at_the_fermi_level_per_eV_per_atom_of_its_element": {"Ca 3d": 0.13, "Pt 5d": 0.24, "As 4s": 0.008, "As 4p": 0.3}}, "structure": {"cell": {"a": 4.291, "b": 10.787, "c": 15.134}, "sites": [["Ca", "4c", 0, 0.0832, 0.25], ["Ca", "8f", 0, 0.3656, 0.098], ["Pt", "8f", 0, 0.3512, 0.6175], ["As", "4c", 0, 0.7929, 0.25], ["As", "8f", 0, 0.0925, 0.0492]], "relaxed_in": "r²SCAN", "starting_structure": "a calculated one from the Alexandria database"}, "ground_state": {"method": "r²SCAN", "program": "our DFT code", "energy_above_hull_meV_per_atom": 35, "magnetic_order": "none"}, "notes_on_the_results": {"notes": ["Within 1.5 eV of the Fermi level the density of states, per eV and atom and averaged over about 0.1 eV, is highest (0.83) at −1.15 eV. It stays above half of that from −2.08 to −0.98 eV, which reaches beyond those 1.5 eV. Within 1.5 eV of the Fermi level it is lowest (0.092) at +0.45 eV."]}, "run_times": {"this_property": ["Our DFT code, r²SCAN single point with density of states, 2 runs (16 atoms, 243 k-points, 1,445-point k-mesh for the density of states): 59 s each on 16 vCPUs (AMD EPYC).", "Of these, the runs added for the analysis of the shells (methods run: r²SCAN) used 16 vCPU-minutes.", "Of these, the runs added for the analysis of the Fermi level (methods run: r²SCAN) used 16 vCPU-minutes.", "A calculation may also rest on runs that weren't added for it."]}}